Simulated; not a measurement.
{"step": "CH3C(CH2)OH* → CH3C(CH)OH* + H*", "face": "NiAl(100)", "about": "Part of a network of reactions for the thermal atomic layer deposition of NiAl on itself. The slab was cut from the crystal at rev-vdW-DF2's lattice (a = 2.881 Å), and is 8.6 Å thick, with its lowest 57% of atoms held and Al outermost. In rev-vdW-DF2 its surface energy is 26% above that of the lowest face that was tried, (110), at chemical potentials midway between those of the film's equilibria with its two neighbouring solids. In rev-vdW-DF2's tests of this slab with Cl, CO and an adatom, a finer k-mesh than the energies' moved an energy of adsorption by up to 0.02 eV (1.4%), a wider cell (where the site was the same) by 0.007 eV (0.4%), and more held layers by 0.03 eV (1.9%), where the percentages are of those energies' mean size.", "method": "Plane-wave PAW DFT in our DFT code. rev-vdW-DF2 made the structures and vibrations, from starts that learned potentials proposed, and r²SCAN+rVV10, optB88-vdW and RPBE are single points on those structures. optB88-vdW is close kin to rev-vdW-DF2, so their agreement shows little, and RPBE has no dispersion, so it binds large fragments too weakly. A star marks what is adsorbed. Each fragment is alone in its cell on a clean face, where a film that grows is crowded and rough. Energies are electronic, with no zero-point energy unless they say so. The slab is Al48Ni36, with its lowest 48 atoms held, in a cell of 1.00 nm² by 25 Å, with a dipole correction. Its k-mesh is 2×2 shifted for structures and 3×3 shifted for energies, which are extrapolated from a Gaussian smearing of 0.2 eV. Each energy had a search for lower electronic states. rev-vdW-DF2's also tested for a magnet, and the other methods have spin only where it found one. Wavenumbers are with the slab held still, so by the reduced mass the stretch of a bond to one of its atoms is too low, by up to about half where that atom is much the lighter. Reactants and products are each at their lowest found, and apart, from runs that aren't among those timed here. Free molecules and solids were relaxed in rev-vdW-DF2 too, in cells and meshes of their own, and each method has one cutoff for them and the slab. Atoms count as bonded within 1.22 times the sum of their covalent radii plus 0.1 Å, and hollows of different stacking aren't told apart.", "search": "The learned potential PET-MAD began 18 scans and 40 guesses with the bonds half made, and refined the lowest, which it also tried at 24 other places. Another learned potential climbed from 32 copies of the lowest tops. DFT tried 2 of the lowest paths, and a lower one may exist. Moves between sites and conformers are taken to be faster than the step. One calculator jumped between all these structures, which is the likely cause of any warning on its trajectory's energy.", "known_errors": ["Against 15 barriers of small molecules on Ru, Rh, Ir and NiAl, derived from measurements (three are those of functionals that match molecular beams, one of them RPBE), the mean absolute error was 0.41 eV (46% of the mean size) in rev-vdW-DF2, 0.50 (55%) in r²SCAN+rVV10, 0.35 (39%) in optB88-vdW and 0.16 (18%) in RPBE. On average rev-vdW-DF2 put the 7 from the gas 0.56 eV (77%) too low, the 5 splittings on the surface 0.29 eV (31%) too low and the 3 recombinations 0.28 eV (22%) too high. In rev-vdW-DF2, 29 differences between them of over 0.2 eV (0.87 on average) were 58% off, and 86% had the right sign. So rev-vdW-DF2 missed our pass mark (0.2 eV and 25%, with differences under 50% off and 85% right in sign). RPBE met it. Trends between faces are barely tested. No measured case had a halogen, a precursor or a large ligand, or was on Mo or a silicide.", "A random 162 steps were searched again on PET-MAD alone, about three times as hard and from another seed. In rev-vdW-DF2 its top was over 0.1 eV lower (about 14% of a typical barrier) in 24, and that much higher in 11. Only 10 of the lower ones were converged saddles that lead to the products, and those were at most 0.5 eV lower.", "As a test of the program alone, VASP made r²SCAN+rVV10 single points on the same structures for 1099 steps of smaller fragments without spin. Its barriers differed from our DFT code's by a mean 0.004 eV (0.6% of their mean size), and by at most 0.03."], "outcome": "The top is a saddle that was converged on DFT's forces, with a negative curvature along its mode. DFT relaxations from its two sides gave the structures before and after it. Those could stop at 0.05 eV/Å, so either may be a shelf and no true minimum.", "top_above_the_reactants_eV": {"rev-vdW-DF2": 1.45, "r²SCAN+rVV10": 1.54, "optB88-vdW": 1.48, "RPBE": 1.55, "range": "0.10 eV, 7% of their mean size (0.09 eV without RPBE)"}, "top_above_the_free_molecule_eV": {"rev-vdW-DF2": -0.84, "r²SCAN+rVV10": -0.98, "optB88-vdW": -0.9, "RPBE": 0.23, "range": "1.21 eV, 164% of their mean size (0.14 eV without RPBE)", "signs": "differ, but only by RPBE's"}, "reaction_energy_eV": {"rev-vdW-DF2": 0.45, "r²SCAN+rVV10": 0.46, "optB88-vdW": 0.41, "RPBE": 0.29, "range": "0.17 eV, 42% of their mean size (0.05 eV without RPBE)", "signs": "agree"}, "rates": {"about": "By transition-state theory, at kT/h over the highest in free energy of the top and the two sides, with no tunnelling, diffusion or count of equivalent paths. Where two fragments meet, a constant is per site, and is to be multiplied by both coverages. The adsorbate's atoms vibrate harmonically on a rigid slab, with imaginary modes and those under 50 cm⁻¹ raised to that, which understates the entropy of what is loosely bound.", "°C": [200, 300, 400], "forward": {"rev-vdW-DF2_zero_point_change_to_the_top_eV": -0.16, "rev-vdW-DF2_prefactor_over_the_top_at_300_°C_per_s": "6.2e+12", "log10_rate_constant_per_s": {"rev-vdW-DF2": [-1.0, 1.4, 3.2], "r²SCAN+rVV10": [-1.9, 0.7, 2.5], "optB88-vdW": [-1.4, 1.2, 2.9], "RPBE": [-2.0, 0.6, 2.5], "range": [1.0, 0.8, 0.7], "range_without_RPBE": [0.9, 0.7, 0.7]}}, "backward": {"rev-vdW-DF2_zero_point_change_to_the_top_eV": -0.06, "rev-vdW-DF2_prefactor_over_the_top_at_300_°C_per_s": "5.0e+11", "log10_rate_constant_per_s": {"rev-vdW-DF2": [1.6, 3.4, 4.6], "r²SCAN+rVV10": [0.8, 2.7, 4.1], "optB88-vdW": [0.9, 2.8, 4.1], "RPBE": [-1.1, 1.1, 2.7], "range": [2.7, 2.3, 1.9], "range_without_RPBE": [0.8, 0.7, 0.5]}}, "from_the_gas": {"about": "Of an ideal gas that is trapped at every collision, and then either leaves or takes this step, on 15 sites a nm².", "collisions_per_site_and_s_at_10_Pa": [11000.0, 9600.0, 8900.0], "log10_chance_per_collision": {"rev-vdW-DF2": [0.0, 0.0, 0.0], "r²SCAN+rVV10": [0.0, 0.0, 0.0], "optB88-vdW": [0.0, 0.0, 0.0], "RPBE": [-6.4, -6.2, -6.0], "range": [6.4, 6.2, 6.0], "range_without_RPBE": [0.0, 0.0, 0.0]}}}, "in_rev-vdW-DF2": {"apart": {"CH3C(CH2)OH*": "C to 1 Al (×2); O to 1 Al", "CH3C(CH)OH*": "C to 1 Al; O to 1 Al", "H*": "H to 1 Al"}, "along_the_path": {"before": {"eV_against_the_top_on_the_structures_mesh": -0.98, "parting_C1–H2_Å": 1.12, "bonded": "C to 1 Al (×2); O to 1 Al"}, "top": {"eV_against_the_top_on_the_structures_mesh": 0.0, "parting_C1–H2_Å": 1.76, "bonded": "C to 2 Al; H to 1 Al; C to 1 Al; O to 1 Al"}, "after": {"eV_against_the_top_on_the_structures_mesh": -2.54, "parting_C1–H2_Å": 4.51, "bonded": "C to 2 Al (×2); H to 1 Al; O to 2 Al"}}, "at_the_top": {"bonds_to_the_slab_Å": {"C1–Al(s)": [2.09, 2.19], "H2–Al(s)": [1.69], "C4–Al(s)": [2.12], "O9–Al(s)": [1.91]}, "own_bonds_Å": {"C1–C4": 1.52, "C4–C5": 1.51, "C4–O9": 1.57}, "bader_charge_e": -2.2, "bader_charges_e": {"C1": -0.94, "C4": -0.24, "C5": 0.03, "O9": -1.19}, "work_function_eV": {"clean": 4.22, "with_it": 3.76}, "largest_move_of_a_slab_atom_Å": 0.25, "wavenumbers_cm-1": "1065i 142 151 174 225 269 321 343 448 472 509 569 596 672 867 896 982 1017 1094 1121 1181 1351 1423 1432 1522 2893 2926 2966 3003 3459", "structure_Å": "C1 0.00 0.00 1.58; H2 -1.66 0.57 1.54; H3 -0.30 -0.51 2.51; C4 0.57 1.39 1.79; C5 0.23 2.02 3.12; H6 0.49 1.36 3.97; H7 -0.86 2.20 3.15; H8 0.74 2.99 3.25; O9 2.13 1.23 1.78; H10 2.36 0.47 2.36; Al(s) -1.41 0.21 -0.09; Al(s) 0.85 -1.21 0.10; Al(s) 0.24 2.56 0.04; Al(s) 2.66 1.06 -0.05"}}, "notes": ["Past the top further bonds part, to give CH3CCH* + OH* + H*, so the path doesn't end at the equation's products, and any backward rate follows only from detailed balance.", "No barrier was sought between the gas and its adsorbed state."], "run_times": ["a search for a fragment's poses with the learned potential PET-MAD (94 atoms): 483 s on 16 vCPUs (Intel Xeon).", "a search for a step's saddles with the learned potential PET-MAD (94 atoms): 2,185 s on 16 vCPUs (AMD EPYC).", "rev-vdW-DF2 search for a saddle and its ends in our DFT code, with the learned potential PET-MAD choosing the steps, 2 runs (94 atoms): 407 to 1,763 s each on 16 vCPUs (AMD EPYC, Intel Xeon).", "rev-vdW-DF2 relaxation of a slab in our DFT code (84 atoms): 53 s on 16 vCPUs (Intel Xeon).", "rev-vdW-DF2 single point on a slab in our DFT code, with a search for lower electronic states, 3 runs (84 to 94 atoms): 25 to 516 s each on 16 vCPUs (AMD EPYC, Intel Xeon).", "r²SCAN+rVV10 single point on a slab in our DFT code, with a search for lower electronic states, 2 runs (84 to 94 atoms): 124 to 214 s each on 16 vCPUs (AMD EPYC, Intel Xeon).", "optB88-vdW single point on a slab in our DFT code, with a search for lower electronic states, 2 runs (84 to 94 atoms): 37 to 52 s each on 16 vCPUs (AMD EPYC).", "RPBE single point on a slab in our DFT code, with a search for lower electronic states, 2 runs (84 to 94 atoms): 56 to 58 s each on 16 vCPUs (Intel Xeon).", "searches for saddles and their ends with a learned potential, and not DFT (94 atoms): 8 s on one shared H100.", "rev-vdW-DF2 force constants of an adsorbate by finite differences in our DFT code, 2 runs (94 atoms): 419 to 500 s each on 16 vCPUs (AMD EPYC)."]}